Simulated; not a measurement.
{"formula": "RbAg3Te2", "space_group": "C2/m", "property": "orbital make-up of the electronic states", "method": {"name": "r²SCAN+rVV10, with Löwdin's projections of the states", "program": "our DFT code", "known_error": "In our tests on 61 crystals, our DFT code and VASP agreed within 0.05 eV on a centre and 1 point on a share nine times in ten, but another choice of orbitals often changes a share by 10 to 60% of itself, and typically moves a centre by 0.1 eV, or by 0.3 for an early metal's d and 0.7 for a metal's p."}, "notes": ["Our DFT code projects the states on free atoms' orbitals, made orthogonal by Löwdin's method, and our own script averages over energy, so counts and shares are approximate.", "A shell's centre is the mean energy of the middle 80% of its filled states, over all its element's atoms, and its marks are the means around their 10% and 90% points. Its count includes its share of the bonds, so a formally empty shell has one too.", "Energies are from the valence-band top, and states are counted down to −12 eV, or −17 for Rb 4p, Te 5s and Te 5p. A shell may have gaps between its marks, so its centre is a mean and needn't be a level. Weight in a distant band can pull a mark far out, and the centre too.", "The shares of the highest filled and the lowest empty state are means over any states that are degenerate with them. Those within 0.3 eV can differ, since a flatter band nearby can outweigh that state.", "These states are calculated without spin–orbit coupling, which would split Rb 4p and Te 5p.", "The remaining notes are on the crystal's structure and ground state.", "r²SCAN+rVV10 puts Cu's and Ag's filled d levels too high, so such a compound's gap is typically 0.6 to 1.1 eV too narrow, and can close."], "caution": "Some of these results are doubtful; see the notes after them.", "structure": {"cell": {"a": 17.41, "b": 4.559, "c": 9.2, "beta": 112.73}, "sites": [["Rb", "4i", 0.1348, 0, 0.0473], ["Ag", "4i", 0.0613, 0, 0.4134], ["Ag", "4i", 0.3078, 0, 0.5408], ["Ag", "4i", 0.4144, 0, 0.3751], ["Te", "4i", 0.2019, 0, 0.7035], ["Te", "4i", 0.4781, 0, 0.7779]], "relaxed_in": "r²SCAN+rVV10", "starting_structure": "a measured one from the Crystallography Open Database"}, "values": {"filled_shells": {"Rb 4p": {"electrons_per_atom": 6.0, "centre_eV": -11.74, "lower_mark_eV": -12.0, "upper_mark_eV": -11.2}, "Ag 4d": {"electrons_per_atom": 9.9, "centre_eV": -4.39, "lower_mark_eV": -5.4, "upper_mark_eV": -3.0}, "Te 5s": {"electrons_per_atom": 1.8, "centre_eV": -11.29, "lower_mark_eV": -12.0, "upper_mark_eV": -7.9}, "Te 5p": {"electrons_per_atom": 4.9, "centre_eV": -2.56, "lower_mark_eV": -5.3, "upper_mark_eV": -0.7}}, "shares_within_0.3_eV_of_the_valence_band_top_percent": {"Te 5p": 78, "Ag 4d": 19, "the rest": 3}, "shares_within_0.3_eV_of_the_conduction_band_bottom_percent": {"Te 5p": 31, "Te 5s": 19, "Ag 4d": 4, "the rest": 46}, "shares_of_the_highest_filled_state_percent": {"Te 5p": 82, "Ag 4d": 17, "the rest": 1}, "shares_of_the_lowest_empty_state_percent": {"Te 5s": 23, "Te 5p": 23, "Ag 4d": 4, "the rest": 50}}, "ground_state": {"method": "r²SCAN+rVV10", "program": "our DFT code", "energy_above_hull_meV_per_atom": 0, "magnetic_order": "none"}, "notes_on_the_results": {"notes": ["The highest energy at which Rb 4p holds most of the states is −11.53 eV, with no empty range between that and the next filled states.", "The rest of the states lies in shells that aren't named, such as most elements' outer s, or in no orbital, as between the atoms. At the conduction-band bottom it is so large that the named shells are a poor description. Most metals' empty p shells aren't projected on, so their neighbours' counts and shares take in part of that weight."]}, "run_times": {"this_property": ["Our DFT code, r²SCAN+rVV10 single point with density of states (12 atoms, 196 k-points, 1,183-point k-mesh for the density of states): 59 s on 16 vCPUs (AMD EPYC)."]}}